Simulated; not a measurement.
{"formula": "Ba4Mn3AmO12", "space_group": "R-3m", "property": "magnetic ground state among collinear orders", "method": {"name": "r²SCAN+U (U = 1.7 eV on Mn)", "program": "dft", "known_error": "On oxides and halides with a U in our tests, it told rightly whether a magnet has a net moment or is an antiferromagnet in 158 of 184, missed measured ordered moments by 0.3 μB on average, and gave an order to 10 of 11 that really have none."}, "notes": ["The moments are spins alone, and a site's is that within a sphere whose radius is about 0.4 of its atom's shortest bond.", "A label such as Mn1 counts that element's sites, in the structure's order.", "The values with spin–orbit coupling rest on a further run, with no atom moved and the spins started along c. All the others leave it out.", "Nearly all the compounds of Am from which the hull is built are copies of like elements' compounds, so a missing competing phase is likelier than usual.", "A partly filled 5f shell has several states in r²SCAN, and a calculation can end in one that is up to 0.1 eV per atom above the lowest, with another gap and another ranking of the magnetic orders. In our tests against measurement, r²SCAN bound trivalent americium too weakly, by about 0.8 eV for each Am atom, and tetravalent by 0.4. So it can make americium divalent where it really isn't.", "The moments on americium are the spins alone, without the orbital moment. In trivalent americium, the usual kind, the orbital moment cancels the spin, so americium may really have no moment.", "The fillings of the 5f orbitals in these states weren't compared, so some of the difference between them may not be a coupling of the spins.", "r²SCAN puts the filled 5f levels of americium too high and the empty ones too low, so the real gap may be much wider than r²SCAN's, as it was by 1.5 to 2 eV in our tests of three dioxides.", "With spin–orbit coupling a gap in r²SCAN+U is usually too narrow, so it needn't be nearer the real one than the gap without."], "caution": "Some of these results are doubtful; see the notes after them.", "structure": {"cell": {"a": 5.805, "c": 28.605}, "sites": [["Ba", "6c", 0, 0, 0.2174], ["Ba", "6c", 0, 0, 0.3691], ["Mn", "3a", 0, 0, 0], ["Mn", "6c", 0, 0, 0.0873], ["Am", "3b", 0, 0, 0.5], ["O", "18h", 0.1462, 0.8538, 0.9578], ["O", "18h", 0.157, 0.843, 0.1225]], "relaxed_in": "r²SCAN+U (U = 1.7 eV on Mn)", "starting_structure": "a guess, made by putting other elements into another crystal's structure, with its cell estimated from like compounds, by learned potentials and a fit to DFT's volumes"}, "values": {"magnetic_order": "antiferromagnetic", "kind_of_order_is_decided_in_this_method": true, "net_moment_μB_per_formula_unit": 0.0, "site_moments_μB": {"Mn1": [2.55, -2.55], "Mn2": [2.59, -2.59], "Am": [4.45, -4.45], "O2": [0.03, -0.03]}, "with_spin_orbit": {"sizes_of_spin_moments_μB": {"Mn": 2.58, "Am": 4.24}}, "without_it_on_the_same_k_points": {"sizes_of_spin_moments_μB": {"Mn": 2.58, "Am": 4.45}}, "list_of_orders_from_another_structure_or_filling": [{"order": "the ground state's order (spins opposed in all of the Mn1–Mn2 pairs at 2.53 Å and 2/3 of the Am–Mn2 pairs at 4.04 Å)", "energy_meV_per_magnetic_atom": -85}, {"order": "spins opposed in all of the Mn1–Mn2 pairs at 2.53 Å and 1/3 of the Am–Mn2 pairs at 4.04 Å", "energy_meV_per_magnetic_atom": -75}, {"order": "spins opposed in none of the Mn1–Mn2 pairs at 2.53 Å and 2/3 of the Am–Mn2 pairs at 4.04 Å", "energy_meV_per_magnetic_atom": -72}, {"order": "parallel spins", "energy_meV_per_magnetic_atom": 0}, {"order": "spins opposed in all of the Mn1–Mn2 pairs at 2.53 Å and all of the Am–Mn2 pairs at 4.04 Å", "energy_meV_per_magnetic_atom": 12.7}, {"order": "Am opposed to Mn (spins opposed in none of the Mn1–Mn2 pairs at 2.53 Å and all of the Am–Mn2 pairs at 4.04 Å)", "energy_meV_per_magnetic_atom": 27}]}, "ground_state": {"method": "r²SCAN+U", "program": "dft", "energy_above_hull_meV_per_atom": 0}, "notes_on_the_results": {"notes": ["By their coarse meshes of k-points, the list's energies can be several meV off.", "The runs in the list of orders had another structure, spin state or filling of the orbitals than the ground state, so their energies don't measure the coupling of its spins.", "Spins are opposed in all of the Mn1–Mn2 pairs at 2.50 Å. The pairs that O bridges at over 140° are Am–O–Mn at 4.05 Å (177°), 2/3 opposed.", "This is the lowest state found from 17 collinear starts. The list's distances and energies, per Mn or Am atom, are from rougher runs with fewer k-points, on the structure to which parallel spins first relaxed. With the two compared states relaxed and with the full k-points, this state lies 42 meV per Mn or Am atom below parallel spins. The list leaves out further states, from −61 up. In the list, the states at 0, +12.7 and +27 are metals.", "Parallel spins gain 55 meV per Mn or Am atom by a distortion that changes the crystal's symmetry, to which an opposed order led, and the comparison allows for that. Much of that gain may come from another filling of the f orbitals, and not from the atoms' moves.", "In its magnetic order, a distortion strains the crystal by up to 0.3% and shifts atoms by up to 0.08 Å, which is averaged out in the structure that is given. Before that averaging, Am has 6 O (4 at 2.16 and 2 at 2.21 Å); Mn2 has 6 O at 1.87 to 1.97 Å.", "A run that starts from free atoms' orbitals, with high parallel spins, ends instead in a metal. Before DFT's relaxation, which may have begun from a structure that a learned potential had relaxed, that lies 9 meV per atom above the lowest state that a search of the orbitals finds.", "The ground state's band edges weren't searched for again with spin–orbit coupling, so its gap with that may be too wide."]}}